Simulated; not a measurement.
{"material": "amorphous Tm₁O₁.₂₉N₀.₁₄ on Ge", "family": "amorphous insulators on silicon, germanium and other cubic channels", "design": {"channel": "Ge", "host": "Tm", "guest": null, "share": 0.5, "nitrogen": 0.1}, "what": "one periodic stack of amorphous Tm₁O₁.₂₉N₀.₁₄ and Ge(001), with two interfaces", "formula": "Tm51Ge88N9O79", "method": "A stack is periodic, with two abrupt interfaces on Ge(001), and has no native oxide, interlayer, hydrogen or fixed charge. The insulator has just enough extra anions to take the electrons of the faces' cut bonds. The insulator was melted and quenched between the faces by the learned potential PET-MAD, with every mass set to 25 u, under restraints that keep the channel whole, its back bonds free of anions, the anions apart and the film unpolarised. Then r²SCAN relaxed it for up to about eight steps at one k-point, with the channel's inner planes held, and lined up the two sides by the potentials at their atoms. The insulator's edges are medians over 6 cells of the glass alone, which PET-MAD quenched and r²SCAN relaxed. They are from PBE0 with 1/ε∞ of exact exchange, in one snapshot of PET-MAD's zero-point and 300 K vibrations. The channel's edges are HSE06's at r²SCAN's lattice, with the valence edge raised as spin–orbit coupling raises r²SCAN's. The code is our DFT code, but for the channel's lattice and spin–orbit shift and the glass's ε∞, which are VASP's.", "check_against_measurements": {"summary": "This method failed its check, against internal photoemission from one group on 12 channels and photoemission from seven groups on silicon. Between channels, a change in the insulator's conduction edge over the channel's valence edge was 0.68 eV off (root mean square), where 0.5 was allowed and predicting no change gives 0.70. A change of insulator was 0.69 eV off for electrons, against 0.64, and 0.87 for holes, against 0.92. Without silica, both were about twice as far off as predicting no change. Against internal photoemission, the conduction edges of insulators other than silica lay 0.5 eV too low on silicon, on average, and 0.5 eV too high on germanium. Barriers for holes were 0.7 eV too high on average, and Al₂O₃'s and HfO₂'s on silicon 0.9 to 2.3 eV too high. Nine of the alloy channels weren't compared, SiGe among them. The channel's gap, which the barrier for electrons subtracts, is unchecked, as are the density, the permittivity and the bonds.", "properties": {}}, "known_limit": "Where our DFT code holds a lanthanide's 4f shell in the core, it uses pslibrary's PAW files with an added f projector. That projector was set by agreement with VASP, so a repeat in VASP isn't wholly independent.", "caveats": ["The potential feels no long-range field, and it sets where the ions near the interface end up, and so the interface's dipole. Melting eight pairs again in r²SCAN moved their mean barriers by up to 0.7 eV, and the standard errors leave that out.", "A stack has a gap if r²SCAN gives it over 0.3 eV at its one k-point. The others are averaged in, and the mean is unsound if they are the majority.", "The learned potential treated Tm as Lu. DFT has Tm with its 4f shell in the core, so the edges leave out any 4f levels.", "By our own rule, a cell is partly crystallised if its cations' strongest Bragg peak is over half a perfect crystal's. Glassy ones have 0.15 to 0.4 of it, and some lie between.", "The hybrid's gaps of these glasses can miss those of real films by about 2 eV either way. Silica's is 9.9 eV against a measured 8.9 (Afanas'ev and Stesmans, 2000)."], "this_stack": {"electron_barrier_ev": 2.395, "hole_barrier_ev": 1.363, "r2scan_gap_at_one_k_point_ev": 0.794}, "mean_of_all_stacks": {"electron_barrier_ev": 2.286, "hole_barrier_ev": 1.475, "percent_with_a_gap": 50.0}, "partly_crystallised": false, "strongest_bragg_peak_of_the_cations": 0.385, "mean_atom_of_the_channel_faces": {"bonds_to_insulator_anions": 1.875, "bonds_to_insulator_cations": 0.0, "bonds_along_the_face": 0.0, "share_with_under_four_bonds": 0.188}, "largest_force_left_ev_angstrom": 0.073, "quench_ps": 14.1, "structure_from_learned_potential": {"lattice_angstrom": [[11.361, 0.0, 0.0], [0.0, 11.361, 0.0], [0.0, 0.0, 30.937]], "sites_fractional": [["Ge", 0.9774, 0.976, 0.4676], ["Ge", 0.2717, 0.2596, 0.4566], ["Ge", 0.002, 0.494, 0.4559], ["Ge", 0.3111, 0.7617, 0.4748], ["Ge", 0.4675, 0.0011, 0.4492], ["Ge", 0.7804, 0.2795, 0.454], ["Ge", 0.4816, 0.4555, 0.459], ["Ge", 0.7377, 0.7841, 0.464], ["Ge", 0.1306, 0.3731, 0.4119], ["Ge", 0.3632, 0.1327, 0.4038], ["Ge", 0.1339, 0.8588, 0.4251], ["Ge", 0.3861, 0.6234, 0.4174], ["Ge", 0.6286, 0.3738, 0.4093], ["Ge", 0.8859, 0.1212, 0.4157], ["Ge", 0.6207, 0.8876, 0.41], ["Ge", 0.8653, 0.6348, 0.4195], ["Ge", 0.0032, 0.2488, 0.3677], ["Ge", 0.2373, 0.9908, 0.3687], ["Ge", 0.0004, 0.7514, 0.372], ["Ge", 0.2541, 0.5055, 0.3689], ["Ge", 0.5033, 0.2504, 0.3645], ["Ge", 0.7543, 0.0067, 0.3673], ["Ge", 0.5023, 0.7493, 0.3676], ["Ge", 0.7524, 0.5076, 0.3682], ["Ge", 0.125, 0.125, 0.3213], ["Ge", 0.375, 0.375, 0.3213], ["Ge", 0.125, 0.625, 0.3213], ["Ge", 0.375, 0.875, 0.3213], ["Ge", 0.625, 0.125, 0.3213], ["Ge", 0.875, 0.375, 0.3213], ["Ge", 0.625, 0.625, 0.3213], ["Ge", 0.875, 0.875, 0.3213], ["Ge", 0.0, 0.0, 0.2754], ["Ge", 0.25, 0.25, 0.2754], ["Ge", 0.0, 0.5, 0.2754], ["Ge", 0.25, 0.75, 0.2754], ["Ge", 0.5, 0.0, 0.2754], ["Ge", 0.75, 0.25, 0.2754], ["Ge", 0.5, 0.5, 0.2754], ["Ge", 0.75, 0.75, 0.2754], ["Ge", 0.125, 0.375, 0.2295], ["Ge", 0.375, 0.125, 0.2295], ["Ge", 0.125, 0.875, 0.2295], ["Ge", 0.375, 0.625, 0.2295], ["Ge", 0.625, 0.375, 0.2295], ["Ge", 0.875, 0.125, 0.2295], ["Ge", 0.625, 0.875, 0.2295], ["Ge", 0.875, 0.625, 0.2295], ["Ge", 0.0, 0.25, 0.1836], ["Ge", 0.25, 0.0, 0.1836], ["Ge", 0.0, 0.75, 0.1836], ["Ge", 0.25, 0.5, 0.1836], ["Ge", 0.5, 0.25, 0.1836], ["Ge", 0.75, 0.0, 0.1836], ["Ge", 0.5, 0.75, 0.1836], ["Ge", 0.75, 0.5, 0.1836], ["Ge", 0.125, 0.125, 0.1377], ["Ge", 0.375, 0.375, 0.1377], ["Ge", 0.125, 0.625, 0.1377], ["Ge", 0.375, 0.875, 0.1377], ["Ge", 0.625, 0.125, 0.1377], ["Ge", 0.875, 0.375, 0.1377], ["Ge", 0.625, 0.625, 0.1377], ["Ge", 0.875, 0.875, 0.1377], ["Ge", 0.9988, 0.999, 0.0936], ["Ge", 0.2589, 0.2442, 0.0921], ["Ge", 0.0022, 0.5027, 0.0905], ["Ge", 0.2441, 0.7553, 0.0906], ["Ge", 0.4999, 0.9959, 0.0914], ["Ge", 0.7452, 0.2573, 0.0901], ["Ge", 0.5096, 0.4934, 0.0875], ["Ge", 0.7534, 0.7415, 0.089], ["Ge", 0.1305, 0.369, 0.0491], ["Ge", 0.3816, 0.1206, 0.0433], ["Ge", 0.1107, 0.8775, 0.0437], ["Ge", 0.3762, 0.6314, 0.0472], ["Ge", 0.6495, 0.3817, 0.0325], ["Ge", 0.8707, 0.1211, 0.0507], ["Ge", 0.6256, 0.8718, 0.0451], ["Ge", 0.8863, 0.6257, 0.0379], ["Ge", 0.0092, 0.2321, 0.0074], ["Ge", 0.2209, 0.0221, 0.0003], ["Ge", 0.9541, 0.8041, 0.9918], ["Ge", 0.2667, 0.4858, 0.0059], ["Ge", 0.5392, 0.2103, 0.9963], ["Ge", 0.7514, 0.0005, 0.0016], ["Ge", 0.4907, 0.7612, 0.9987], ["Ge", 0.8478, 0.4549, 0.9839], ["O", 0.1664, 0.3833, 0.6542], ["Tm", 0.1024, 0.8674, 0.8089], ["O", 0.1798, 0.8469, 0.5464], ["O", 0.1138, 0.1327, 0.9781], ["O", 0.3575, 0.1226, 0.6629], ["Tm", 0.5705, 0.1055, 0.9007], ["Tm", 0.7871, 0.4098, 0.544], ["O", 0.1579, 0.8628, 0.637], ["Tm", 0.5389, 0.7174, 0.6687], ["O", 0.9367, 0.1061, 0.895], ["O", 0.1557, 0.3458, 0.5658], ["Tm", 0.138, 0.4262, 0.726], ["Tm", 0.4802, 0.4065, 0.73], ["Tm", 0.2747, 0.2482, 0.6168], ["O", 0.6839, 0.0914, 0.6645], ["O", 0.8984, 0.5216, 0.9336], ["O", 0.2475, 0.9693, 0.9471], ["Tm", 0.5139, 0.0583, 0.6282], ["Tm", 0.0609, 0.6629, 0.5487], ["Tm", 0.7808, 0.1724, 0.6091], ["O", 0.5096, 0.9181, 0.6779], ["Tm", 0.3037, 0.9352, 0.6722], ["Tm", 0.2786, 0.4703, 0.5429], ["O", 0.4564, 0.5311, 0.6785], ["O", 0.6528, 0.3125, 0.5857], ["O", 0.7051, 0.5038, 0.7424], ["O", 0.354, 0.668, 0.5214], ["O", 0.9073, 0.7677, 0.6668], ["O", 0.4285, 0.1956, 0.8614], ["O", 0.4721, 0.6425, 0.6014], ["O", 0.6221, 0.5122, 0.9254], ["Tm", 0.7804, 0.4017, 0.6899], ["O", 0.1978, 0.5987, 0.5886], ["N", 0.3759, 0.3543, 0.4874], ["Tm", 0.9644, 0.1576, 0.7071], ["O", 0.0181, 0.7451, 0.853], ["O", 0.9926, 0.777, 0.7564], ["O", 0.6084, 0.3308, 0.6796], ["O", 0.475, 0.6749, 0.8564], ["Tm", 0.0472, 0.8718, 0.6982], ["Tm", 0.808, 0.1073, 0.8373], ["Tm", 0.8411, 0.6442, 0.7176], ["Tm", 0.0184, 0.6129, 0.7989], ["O", 0.5151, 0.0886, 0.4953], ["O", 0.1027, 0.548, 0.496], ["O", 0.7067, 0.8109, 0.6116], ["O", 0.1661, 0.4634, 0.7992], ["Tm", 0.4541, 0.5713, 0.9184], ["N", 0.3866, 0.9013, 0.4863], ["O", 0.4514, 0.5154, 0.7849], ["Tm", 0.3169, 0.8365, 0.9034], ["Tm", 0.8251, 0.4138, 0.7917], ["O", 0.8547, 0.8821, 0.4832], ["N", 0.6587, 0.7884, 0.5152], ["Tm", 0.3004, 0.71, 0.7368], ["O", 0.7028, 0.0323, 0.7735], ["N", 0.322, 0.4535, 0.9559], ["O", 0.2076, 0.952, 0.8595], ["O", 0.4562, 0.9522, 0.8755], ["Tm", 0.7609, 0.5592, 0.8867], ["O", 0.3988, 0.4357, 0.8706], ["O", 0.3801, 0.4097, 0.5984], ["O", 0.1269, 0.0615, 0.6916], ["Tm", 0.5621, 0.6386, 0.5425], ["O", 0.488, 0.7294, 0.7398], ["O", 0.3104, 0.3328, 0.7255], ["Tm", 0.059, 0.2052, 0.5377], ["Tm", 0.5331, 0.2545, 0.5326], ["O", 0.2205, 0.875, 0.7318], ["O", 0.8832, 0.0067, 0.6111], ["O", 0.0168, 0.7739, 0.94], ["O", 0.2112, 0.1359, 0.7992], ["Tm", 0.6108, 0.6293, 0.7884], ["O", 0.6742, 0.224, 0.8635], ["O", 0.6429, 0.094, 0.9724], ["Tm", 0.116, 0.0793, 0.9055], ["N", 0.9253, 0.3191, 0.9696], ["O", 0.0806, 0.2549, 0.7448], ["O", 0.7616, 0.7405, 0.8873], ["O", 0.9196, 0.2675, 0.8268], ["O", 0.9099, 0.5171, 0.6596], ["O", 0.9378, 0.7847, 0.5716], ["O", 0.5644, 0.4744, 0.5083], ["Tm", 0.5957, 0.8207, 0.8727], ["O", 0.6943, 0.549, 0.5758], ["O", 0.8982, 0.9825, 0.7161], ["Tm", 0.7972, 0.9006, 0.5593], ["Tm", 0.775, 0.9136, 0.6665], ["Tm", 0.3171, 0.5703, 0.8301], ["Tm", 0.1102, 0.2846, 0.8148], ["Tm", 0.3128, 0.7646, 0.5907], ["O", 0.3434, 0.7422, 0.6624], ["O", 0.4068, 0.1682, 0.5733], ["O", 0.6901, 0.5859, 0.6615], ["O", 0.6319, 0.8181, 0.8056], ["O", 0.9547, 0.4958, 0.7483], ["O", 0.8162, 0.6647, 0.7885], ["N", 0.4712, 0.7644, 0.943], ["Tm", 0.0578, 0.6257, 0.9019], ["Tm", 0.8782, 0.8809, 0.8947], ["O", 0.8927, 0.3863, 0.4794], ["O", 0.5537, 0.2761, 0.7726], ["O", 0.9472, 0.4987, 0.8523], ["O", 0.9079, 0.2803, 0.5697], ["O", 0.2098, 0.7067, 0.7985], ["Tm", 0.2895, 0.5426, 0.6486], ["Tm", 0.2943, 0.0275, 0.5413], ["O", 0.2438, 0.6564, 0.8932], ["O", 0.9353, 0.5322, 0.57], ["O", 0.8974, 0.2683, 0.6555], ["O", 0.712, 0.9805, 0.8807], ["Tm", 0.8147, 0.8618, 0.7776], ["Tm", 0.5654, 0.4604, 0.6254], ["Tm", 0.9541, 0.3097, 0.8967], ["O", 0.6809, 0.4786, 0.8309], ["O", 0.2063, 0.16, 0.4945], ["Tm", 0.3235, 0.3055, 0.9094], ["O", 0.7105, 0.8022, 0.7184], ["O", 0.4673, 0.2206, 0.9459], ["O", 0.7122, 0.2593, 0.5041], ["Tm", 0.5436, 0.3431, 0.8357], ["O", 0.1935, 0.592, 0.7047], ["O", 0.414, 0.0331, 0.7608], ["Tm", 0.0056, 0.4013, 0.6171], ["Tm", 0.3578, 0.0541, 0.8261], ["Tm", 0.6551, 0.1728, 0.7307], ["O", 0.924, 0.9497, 0.8252], ["Tm", 0.5523, 0.9063, 0.7497], ["Tm", 0.5412, 0.9337, 0.5365], ["O", 0.8111, 0.2684, 0.7402], ["Tm", 0.0556, 0.9384, 0.5891], ["Tm", 0.8255, 0.6495, 0.6154], ["N", 0.14, 0.2632, 0.8879], ["N", 0.8483, 0.9096, 0.9691], ["Tm", 0.2599, 0.154, 0.732], ["N", 0.4133, 0.9267, 0.5868], ["O", 0.1586, 0.1038, 0.583], ["O", 0.6576, 0.0463, 0.5719], ["O", 0.9847, 0.0302, 0.5221]]}, "structure_after_r2scan": {"lattice_angstrom": [[11.361, 0.0, 0.0], [0.0, 11.361, 0.0], [0.0, 0.0, 30.937]], "sites_fractional": [["Ge", 0.9745, 0.9732, 0.4665], ["Ge", 0.2691, 0.2629, 0.4548], ["Ge", 0.9966, 0.489, 0.4547], ["Ge", 0.3068, 0.7588, 0.4723], ["Ge", 0.4614, 0.9982, 0.4497], ["Ge", 0.7767, 0.2739, 0.453], ["Ge", 0.4813, 0.4527, 0.4579], ["Ge", 0.7345, 0.7826, 0.4629], ["Ge", 0.1278, 0.3744, 0.4104], ["Ge", 0.3618, 0.1315, 0.4038], ["Ge", 0.1305, 0.8568, 0.4256], ["Ge", 0.3865, 0.6219, 0.4171], ["Ge", 0.6275, 0.3707, 0.4085], ["Ge", 0.8854, 0.119, 0.4151], ["Ge", 0.6183, 0.8885, 0.4105], ["Ge", 0.8623, 0.6331, 0.4192], ["Ge", 0.0019, 0.2476, 0.3667], ["Ge", 0.2358, 0.9887, 0.3682], ["Ge", 0.9992, 0.7504, 0.3715], ["Ge", 0.2544, 0.5056, 0.368], ["Ge", 0.5017, 0.2479, 0.3637], ["Ge", 0.7524, 0.0053, 0.3668], ["Ge", 0.5016, 0.7492, 0.3672], ["Ge", 0.7511, 0.5056, 0.3675], ["Ge", 0.125, 0.125, 0.3213], ["Ge", 0.375, 0.375, 0.3213], ["Ge", 0.125, 0.625, 0.3213], ["Ge", 0.375, 0.875, 0.3213], ["Ge", 0.625, 0.125, 0.3213], ["Ge", 0.875, 0.375, 0.3213], ["Ge", 0.625, 0.625, 0.3213], ["Ge", 0.875, 0.875, 0.3213], ["Ge", 0.0, 0.0, 0.2754], ["Ge", 0.25, 0.25, 0.2754], ["Ge", 0.0, 0.5, 0.2754], ["Ge", 0.25, 0.75, 0.2754], ["Ge", 0.5, 0.0, 0.2754], ["Ge", 0.75, 0.25, 0.2754], ["Ge", 0.5, 0.5, 0.2754], ["Ge", 0.75, 0.75, 0.2754], ["Ge", 0.125, 0.375, 0.2295], ["Ge", 0.375, 0.125, 0.2295], ["Ge", 0.125, 0.875, 0.2295], ["Ge", 0.375, 0.625, 0.2295], ["Ge", 0.625, 0.375, 0.2295], ["Ge", 0.875, 0.125, 0.2295], ["Ge", 0.625, 0.875, 0.2295], ["Ge", 0.875, 0.625, 0.2295], ["Ge", 0.0, 0.25, 0.1836], ["Ge", 0.25, 0.0, 0.1836], ["Ge", 0.0, 0.75, 0.1836], ["Ge", 0.25, 0.5, 0.1836], ["Ge", 0.5, 0.25, 0.1836], ["Ge", 0.75, 0.0, 0.1836], ["Ge", 0.5, 0.75, 0.1836], ["Ge", 0.75, 0.5, 0.1836], ["Ge", 0.125, 0.125, 0.1377], ["Ge", 0.375, 0.375, 0.1377], ["Ge", 0.125, 0.625, 0.1377], ["Ge", 0.375, 0.875, 0.1377], ["Ge", 0.625, 0.125, 0.1377], ["Ge", 0.875, 0.375, 0.1377], ["Ge", 0.625, 0.625, 0.1377], ["Ge", 0.875, 0.875, 0.1377], ["Ge", 0.9985, 0.9992, 0.0939], ["Ge", 0.2576, 0.2458, 0.0926], ["Ge", 0.0012, 0.5045, 0.0909], ["Ge", 0.2436, 0.7551, 0.0915], ["Ge", 0.4968, 0.9985, 0.0925], ["Ge", 0.7452, 0.2577, 0.0907], ["Ge", 0.5098, 0.4936, 0.0885], ["Ge", 0.752, 0.7422, 0.0899], ["Ge", 0.1279, 0.3694, 0.0498], ["Ge", 0.3779, 0.1212, 0.0435], ["Ge", 0.1099, 0.8772, 0.044], ["Ge", 0.3766, 0.6303, 0.0495], ["Ge", 0.6472, 0.3798, 0.0327], ["Ge", 0.8705, 0.1231, 0.0514], ["Ge", 0.626, 0.8767, 0.0479], ["Ge", 0.8847, 0.6296, 0.0386], ["Ge", 0.0065, 0.2349, 0.0079], ["Ge", 0.2184, 0.0215, 0.0007], ["Ge", 0.9497, 0.8098, 0.9925], ["Ge", 0.2683, 0.4855, 0.0083], ["Ge", 0.5354, 0.2104, 0.9976], ["Ge", 0.7488, 0.0036, 0.0035], ["Ge", 0.4888, 0.7653, 0.0028], ["Ge", 0.8461, 0.4588, 0.986], ["O", 0.1581, 0.3857, 0.6543], ["Tm", 0.1003, 0.8804, 0.8085], ["O", 0.1679, 0.846, 0.5437], ["O", 0.1093, 0.1322, 0.9796], ["O", 0.3491, 0.1258, 0.6626], ["Tm", 0.5697, 0.1112, 0.9006], ["Tm", 0.7757, 0.4125, 0.5416], ["O", 0.1516, 0.8627, 0.6341], ["Tm", 0.5312, 0.7182, 0.6659], ["O", 0.9339, 0.1059, 0.8957], ["O", 0.1448, 0.3465, 0.5652], ["Tm", 0.1318, 0.4253, 0.7263], ["Tm", 0.4644, 0.408, 0.7308], ["Tm", 0.2623, 0.249, 0.6157], ["O", 0.6812, 0.0987, 0.6635], ["O", 0.8877, 0.5357, 0.9381], ["O", 0.2469, 0.9684, 0.9483], ["Tm", 0.509, 0.0678, 0.628], ["Tm", 0.0504, 0.6668, 0.5452], ["Tm", 0.7757, 0.1748, 0.6069], ["O", 0.5094, 0.9223, 0.6767], ["Tm", 0.3011, 0.9361, 0.6666], ["Tm", 0.2661, 0.4712, 0.5411], ["O", 0.4435, 0.5313, 0.6779], ["O", 0.6452, 0.3141, 0.5848], ["O", 0.7119, 0.5104, 0.7397], ["O", 0.3422, 0.6653, 0.519], ["O", 0.9004, 0.7743, 0.6648], ["O", 0.4267, 0.2036, 0.8617], ["O", 0.4602, 0.6427, 0.5991], ["O", 0.6177, 0.5103, 0.921], ["Tm", 0.7655, 0.4063, 0.6862], ["O", 0.1841, 0.6002, 0.5864], ["N", 0.373, 0.3557, 0.4864], ["Tm", 0.9509, 0.1618, 0.7049], ["O", 0.0125, 0.7551, 0.854], ["O", 0.9926, 0.7838, 0.7548], ["O", 0.5911, 0.3331, 0.68], ["O", 0.446, 0.699, 0.8632], ["Tm", 0.0412, 0.8799, 0.6958], ["Tm", 0.8015, 0.1108, 0.8346], ["Tm", 0.8509, 0.6478, 0.7161], ["Tm", 0.0167, 0.6202, 0.7999], ["O", 0.4924, 0.0856, 0.498], ["O", 0.096, 0.5389, 0.4955], ["O", 0.6957, 0.8138, 0.6093], ["O", 0.1623, 0.4639, 0.8001], ["Tm", 0.4498, 0.5743, 0.9205], ["N", 0.379, 0.8972, 0.4855], ["O", 0.4521, 0.5214, 0.7871], ["Tm", 0.3171, 0.8289, 0.901], ["Tm", 0.8237, 0.415, 0.789], ["O", 0.8545, 0.877, 0.4817], ["N", 0.6556, 0.7864, 0.5137], ["Tm", 0.2935, 0.7187, 0.7352], ["O", 0.6985, 0.0358, 0.7736], ["N", 0.3293, 0.4486, 0.9599], ["O", 0.2078, 0.9497, 0.8612], ["O", 0.4551, 0.9605, 0.8766], ["Tm", 0.762, 0.5647, 0.885], ["O", 0.3926, 0.443, 0.8721], ["O", 0.3674, 0.4121, 0.5969], ["O", 0.1109, 0.0667, 0.6865], ["Tm", 0.5531, 0.6367, 0.5402], ["O", 0.4819, 0.7317, 0.7375], ["O", 0.2996, 0.3241, 0.7303], ["Tm", 0.0481, 0.2107, 0.5342], ["Tm", 0.5268, 0.253, 0.5323], ["O", 0.2199, 0.8891, 0.7285], ["O", 0.8741, 0.0085, 0.609], ["O", 0.0136, 0.7817, 0.9413], ["O", 0.1946, 0.1159, 0.7982], ["Tm", 0.6173, 0.632, 0.7816], ["O", 0.6739, 0.2312, 0.8639], ["O", 0.6411, 0.0975, 0.9745], ["Tm", 0.1142, 0.0749, 0.9065], ["N", 0.9246, 0.3252, 0.9702], ["O", 0.0716, 0.251, 0.7444], ["O", 0.7547, 0.7467, 0.8888], ["O", 0.9181, 0.2691, 0.8263], ["O", 0.9016, 0.523, 0.6585], ["O", 0.9286, 0.7869, 0.5706], ["O", 0.5677, 0.4712, 0.5064], ["Tm", 0.5922, 0.8279, 0.8704], ["O", 0.6832, 0.5495, 0.5743], ["O", 0.8885, 0.9842, 0.7152], ["Tm", 0.7911, 0.9024, 0.5571], ["Tm", 0.7633, 0.9155, 0.6653], ["Tm", 0.3096, 0.5748, 0.8306], ["Tm", 0.1087, 0.2796, 0.8137], ["Tm", 0.3007, 0.7656, 0.5882], ["O", 0.3359, 0.744, 0.6607], ["O", 0.3988, 0.1726, 0.5737], ["O", 0.6758, 0.5828, 0.658], ["O", 0.6279, 0.8168, 0.8041], ["O", 0.9571, 0.5, 0.7492], ["O", 0.8192, 0.6697, 0.788], ["N", 0.4641, 0.768, 0.9482], ["Tm", 0.0477, 0.6308, 0.9027], ["Tm", 0.8758, 0.8853, 0.8937], ["O", 0.8893, 0.3798, 0.4779], ["O", 0.5554, 0.2889, 0.7738], ["O", 0.9444, 0.5053, 0.855], ["O", 0.8993, 0.285, 0.5679], ["O", 0.2047, 0.7152, 0.7984], ["Tm", 0.2781, 0.5466, 0.6473], ["Tm", 0.2907, 0.035, 0.5388], ["O", 0.2316, 0.6502, 0.8952], ["O", 0.9229, 0.5358, 0.5678], ["O", 0.8889, 0.2756, 0.6533], ["O", 0.7093, 0.9864, 0.8794], ["Tm", 0.8135, 0.8663, 0.7754], ["Tm", 0.5507, 0.4604, 0.6238], ["Tm", 0.9502, 0.3029, 0.8962], ["O", 0.6816, 0.4879, 0.8282], ["O", 0.2001, 0.1666, 0.4926], ["Tm", 0.3213, 0.3061, 0.9094], ["O", 0.7066, 0.7995, 0.7179], ["O", 0.4647, 0.2209, 0.9472], ["O", 0.7055, 0.2538, 0.5025], ["Tm", 0.5428, 0.357, 0.8369], ["O", 0.1905, 0.5913, 0.7058], ["O", 0.4162, 0.0409, 0.7621], ["Tm", 0.9975, 0.4063, 0.6153], ["Tm", 0.355, 0.0598, 0.8269], ["Tm", 0.6441, 0.1775, 0.7309], ["O", 0.9206, 0.9558, 0.824], ["Tm", 0.547, 0.908, 0.7485], ["Tm", 0.534, 0.9301, 0.5381], ["O", 0.802, 0.2728, 0.7383], ["Tm", 0.0486, 0.9423, 0.5872], ["Tm", 0.8147, 0.6516, 0.6134], ["N", 0.1375, 0.2579, 0.8877], ["N", 0.8436, 0.9137, 0.9702], ["Tm", 0.2451, 0.1437, 0.7306], ["N", 0.4019, 0.9309, 0.5877], ["O", 0.1509, 0.1076, 0.5796], ["O", 0.647, 0.0513, 0.5709], ["O", 0.9775, 0.0319, 0.5201]]}, "definitions": "The barrier for holes is the channel's valence edge less the insulator's, and that for electrons is the insulator's conduction edge less the channel's. By our own rule, the glass's valence edge passes over one filled level for every 20 anions, which in oxides usually puts it 0.2 to 0.7 eV under the highest, and with nitrogen can put it further. Its conduction edge passes over up to as many empty levels that are spread over fewer than ten atoms.", "run_times": ["r²SCAN and HSE06 on the channel's crystal in our DFT code (8 atoms): 44 s on 16 vCPUs (Intel Xeon).", "melt, quench and vibrations of the glass with PET-MAD, 6 runs (102 atoms): 1,626 to 2,265 s each on 4 vCPUs (AMD EPYC).", "r²SCAN relaxation of the glass in our DFT code, 6 runs (102 atoms): 240 to 952 s each on 16 vCPUs (AMD EPYC, Intel Xeon).", "levels of the glass in our DFT code, once with HSE06 and twice with dielectric-dependent PBE0, 6 runs (102 atoms): 268 to 983 s each on 16 vCPUs (AMD EPYC, Intel Xeon).", "melt and quench of the insulator on the channel with PET-MAD, 10 runs (227 atoms): 635 to 1,503 s each on 16 vCPUs (AMD EPYC, Intel Xeon).", "r²SCAN relaxation of the stack in our DFT code, 10 runs (227 atoms): 363 to 1,202 s each on 16 vCPUs (AMD EPYC, Intel Xeon)."]}